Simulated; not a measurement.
{"material": "amorphous SiO₂/largely crystalline HfO₂ with an oxide layer of 75% V and 25% Y", "family": "dipole layers between amorphous silica and largely crystalline hafnia", "design": {"dopant": "V", "codopant": "Y", "share": 25}, "added_cations_1e14_per_cm2": {"V": 5.44, "Y": 1.81}, "method": "Learned potentials made this structure. NEP89 quenched the two films, and PET-MAD relaxed them, and then, with every mass set to 25 u, melted the middle of the stack at 5000 K, held it at 3200 K for 4.5 ps, cooled it to 1400 K in 9 ps and then to 100 K, and relaxed it. r²SCAN at 500 eV (PAW, Γ point, dipole correction) then relaxed it for up to 12 steps, towards 0.12 eV/Å. Atoms tagged 0 stayed where the potentials put them, and those tagged 2 moved as one body. The undoped stacks' and crystalline oxides' values were calculated beforehand in the DFT code, with the same PAW files. A threshold shift is the vacuum step of a blank, which is the same stack with a layer of HfO₂, less this stack's.", "check_against_measurements": "This method missed its check: for six elements, differences between mean shifts were 0.32 V off, where 0.25 was allowed and predicting no change gives 0.44. That supports a large change's direction, and not its size. The other quantities are unchecked. No measured shift was compared for V. Measured with Y alone, in other stacks: −0.14 V for 0.1 nm of its oxide, and −0.22 V for 0.7 nm (Zheng et al., IEEE Transactions on Electron Devices, 2022).", "limits": "There is no silicon channel, gate metal or fixed charge, and the layer was put at the interface by hand. The potentials have no explicit long-range electrostatics. PET-MAD's energies favour large dipoles more than r²SCAN's do, so it probably exaggerates differences between layers. The slab's free faces can set its gap. The melt's height is fixed by an assumed volume for each oxide, which the added thickness mostly repeats.", "note": "This is one small glass. Its step scatters from glass to glass by 0.6 to 1.2 V, depending on the layer, so only the mean of many is a prediction. A state's shares are as the DFT code divides it among the atoms, and another division would give other shares.", "zero_of_the_shifts": "The blank only adds HfO₂ to HfO₂, which should shift nothing, yet its vacuum step lies 0.26 ± 0.05 V from that of the stack with no layer, for an unknown cause. So the zero of these shifts is unsure by about that much, and those from the blank were mostly more negative than the measured ones.", "threshold_shift_of_all_cells_V": {"mean": -0.318, "standard_error": 0.074, "cells": 126, "mean_from_the_stack_with_no_layer": -0.05}, "r2SCAN": {"vacuum_step_hafnia_less_silica_eV": 0.234, "slab_gap_eV": 1.697, "highest_filled_state_shares": {"O": 0.95, "Si": 0.0, "Hf": 0.04, "V": 0.0, "Y": 0.0}, "lowest_empty_state_shares": {"O": 0.23, "Si": 0.01, "Hf": 0.0, "V": 0.76, "Y": 0.0}, "threshold_shift_V": -1.616, "largest_force_left_eV_per_angstrom": 1.459, "dopants": {"V": {"effective_coordination_number": 3.75, "oxygen_bond_angstrom": 1.713, "share_of_its_oxygens_on_Si": 0.27, "share_of_its_oxygens_on_Hf": 0.36}, "Y": {"effective_coordination_number": 4.87, "oxygen_bond_angstrom": 2.24, "share_of_its_oxygens_on_Si": 0.4, "share_of_its_oxygens_on_Hf": 0.3}}, "Si_O_Si_bridges": 43, "oxygens_on_one_Si": 9, "O_O_bonds": 0}, "structure_from_the_learned_potentials": {"cell_angstrom": [10.5, 10.5, 30.0], "elements": "O O O O O O O O Si O Si O O O Si O Si O O Si O Si O O Si Si Si O O O Si O O O Si O Si O O O Si O O O O O O O O Si Si Si Si O Si O O O O Si O O Si O Si O Si O O O Si Si Hf O O Hf Hf O O O O Hf O O O O O Hf O Hf O O O O Hf O O Hf O Hf O Hf O O O O O O Hf O O O O Hf Hf Hf O Hf O O Hf O O O Hf O Hf O O O Hf Hf O O Hf O Hf O O O Hf O Hf O O O O O O V O V O O V O O O Y V O O O O Y O V O V O", "tags": "00101010110110110010100000011110010101010110100010100010111100111010101121212222121221211112112121121212221122221211212211212212212211211112121111111111111111111111111111", "positions_angstrom": [[5.346, 7.885, 5.62], [6.791, 5.822, 6.021], [5.785, 0.199, 10.042], [0.037, 2.566, 6.836], [5.725, 6.256, 11.813], [3.437, 4.273, 8.255], [8.367, 6.646, 11.5], [1.665, 0.792, 5.868], [3.496, 9.289, 11.287], [7.404, 2.006, 10.568], [1.586, 2.216, 6.63], [7.133, 5.121, 9.845], [10.394, 8.73, 10.473], [2.336, 8.826, 7.366], [7.345, 0.64, 9.66], [1.92, 2.864, 10.334], [7.77, 0.373, 6.469], [4.191, 5.452, 5.996], [7.404, 3.229, 12.898], [1.474, 7.513, 7.843], [5.231, 1.864, 12.053], [8.383, 5.905, 6.29], [7.542, 0.557, 8.064], [5.347, 9.317, 7.816], [9.937, 8.491, 6.08], [5.214, 8.133, 8.931], [2.143, 9.734, 6.005], [9.719, 4.733, 12.843], [4.331, 9.565, 12.617], [4.071, 8.506, 10.014], [9.831, 10.053, 11.182], [5.153, 6.782, 8.016], [8.458, 3.424, 8.155], [2.28, 1.829, 12.747], [2.932, 2.97, 9.07], [3.217, 0.428, 10.754], [5.375, 6.476, 6.418], [7.745, 8.829, 14.382], [8.534, 5.994, 7.915], [2.133, 8.565, 11.688], [9.028, 3.075, 6.657], [7.298, 0.573, 12.932], [9.716, 4.836, 10.114], [8.937, 9.77, 6.17], [0.555, 6.481, 11.639], [9.098, 7.178, 5.543], [3.725, 9.862, 5.564], [1.899, 6.135, 7.063], [8.486, 10.248, 10.332], [8.52, 4.809, 9.026], [5.457, 6.047, 13.402], [2.922, 4.879, 6.824], [5.168, 9.394, 6.188], [10.449, 7.977, 7.534], [8.375, 10.238, 13.834], [0.84, 8.941, 5.301], [6.53, 7.79, 9.861], [9.47, 2.096, 17.46], [9.563, 9.873, 12.761], [1.796, 1.554, 11.307], [6.382, 10.398, 5.755], [2.355, 1.893, 8.016], [1.08, 7.72, 10.79], [4.373, 2.448, 9.621], [6.918, 1.952, 12.154], [8.192, 1.866, 5.96], [4.723, 1.272, 10.626], [2.261, 3.598, 6.032], [1.71, 7.208, 9.402], [8.988, 4.465, 5.806], [9.668, 5.66, 11.526], [6.921, 6.469, 10.74], [3.938, 2.457, 24.274], [1.966, 2.351, 18.526], [2.649, 4.21, 24.644], [2.798, 5.758, 20.626], [1.272, 4.209, 23.174], [0.15, 9.46, 22.878], [7.93, 5.953, 22.683], [7.924, 9.454, 22.683], [9.685, 5.992, 18.719], [3.934, 9.457, 24.275], [6.974, 4.233, 21.098], [5.403, 5.958, 22.876], [5.088, 7.708, 24.695], [5.894, 2.663, 15.768], [2.676, 9.458, 22.691], [2.713, 4.375, 17.777], [7.51, 4.194, 17.083], [2.601, 1.219, 17.026], [1.406, 4.181, 21.138], [7.894, 7.706, 24.636], [1.97, 6.093, 18.856], [9.035, 3.815, 19.696], [1.271, 7.71, 23.176], [4.828, 7.377, 14.108], [2.643, 0.708, 24.646], [2.591, 9.639, 20.516], [3.459, 4.037, 19.704], [3.94, 5.957, 24.272], [6.577, 0.71, 21.049], [6.523, 4.209, 23.169], [4.375, 0.7, 17.617], [10.335, 7.71, 24.699], [5.09, 4.208, 24.696], [2.646, 7.71, 24.647], [3.026, 2.955, 16.209], [4.49, 6.581, 20.31], [9.183, 9.457, 24.267], [2.68, 5.961, 22.69], [0.152, 2.46, 22.878], [5.399, 9.46, 22.879], [9.46, 4.274, 15.44], [9.185, 2.459, 24.268], [5.367, 0.39, 19.308], [9.564, 4.184, 17.744], [5.086, 0.709, 24.698], [2.362, 2.451, 20.531], [7.893, 0.71, 24.632], [10.333, 0.709, 24.696], [5.827, 7.618, 19.389], [3.482, 0.602, 14.855], [7.896, 4.211, 24.645], [6.873, 7.744, 21.061], [6.516, 0.71, 23.166], [7.926, 2.467, 22.684], [8.232, 9.567, 20.558], [0.155, 5.961, 22.883], [10.337, 4.207, 24.698], [1.386, 0.721, 21.088], [1.269, 0.709, 23.174], [9.184, 5.957, 24.27], [0.922, 0.394, 16.325], [6.885, 6.192, 14.269], [6.519, 7.709, 23.166], [1.665, 7.669, 20.951], [0.53, 7.585, 19.09], [3.803, 0.988, 20.424], [0.737, 6.426, 14.578], [2.678, 2.456, 22.692], [8.255, 5.781, 20.353], [5.4, 2.46, 22.878], [7.833, 2.406, 20.528], [9.068, 0.825, 20.424], [5.379, 9.459, 15.289], [6.501, 2.197, 18.812], [9.409, 7.942, 20.311], [0.46, 0.732, 10.979], [2.633, 8.619, 15.034], [9.743, 0.587, 16.707], [6.859, 9.463, 19.058], [0.185, 4.789, 14.342], [2.943, 6.063, 16.321], [6.458, 7.56, 16.647], [1.849, 7.172, 15.764], [4.88, 4.332, 17.58], [1.494, 9.358, 18.939], [9.305, 9.869, 17.669], [7.347, 4.088, 14.794], [6.413, 7.892, 15.09], [1.504, 3.865, 14.176], [0.848, 7.666, 16.956], [4.329, 9.122, 19.581], [0.869, 4.409, 17.107], [3.621, 2.849, 14.151], [4.849, 4.618, 13.736], [3.953, 9.562, 14.409], [7.006, 6.102, 18.971], [6.105, 3.247, 17.376], [8.874, 0.607, 15.076]]}, "structure_after_r2SCAN": {"cell_angstrom": [10.5, 10.5, 30.0], "elements": "O O O O O O O O Si O Si O O O Si O Si O O Si O Si O O Si Si Si O O O Si O O O Si O Si O O O Si O O O O O O O O Si Si Si Si O Si O O O O Si O O Si O Si O Si O O O Si Si Hf O O Hf Hf O O O O Hf O O O O O Hf O Hf O O O O Hf O O Hf O Hf O Hf O O O O O O Hf O O O O Hf Hf Hf O Hf O O Hf O O O Hf O Hf O O O Hf Hf O O Hf O Hf O O O Hf O Hf O O O O O O V O V O O V O O O Y V O O O O Y O V O V O", "tags": "00101010110110110010100000011110010101010110100010100010111100111010101121212222121221211112112121121212221122221211212211212212212211211112121111111111111111111111111111", "positions_angstrom": [[5.346, 7.885, 5.62], [6.791, 5.822, 6.021], [5.835, 0.208, 10.038], [0.037, 2.566, 6.836], [5.761, 6.162, 11.885], [3.437, 4.273, 8.255], [8.369, 6.684, 11.456], [1.665, 0.792, 5.868], [3.569, 9.278, 11.293], [7.446, 2.06, 10.539], [1.586, 2.216, 6.63], [7.132, 5.114, 9.839], [10.5, 8.825, 10.4], [2.336, 8.826, 7.366], [7.382, 0.679, 9.665], [2.008, 2.92, 10.386], [7.77, 0.373, 6.469], [4.191, 5.452, 5.996], [7.426, 3.244, 12.932], [1.474, 7.513, 7.843], [5.283, 1.915, 12.001], [8.383, 5.905, 6.29], [7.542, 0.557, 8.064], [5.347, 9.317, 7.816], [9.937, 8.491, 6.08], [5.214, 8.133, 8.931], [2.143, 9.734, 6.005], [9.741, 4.842, 12.883], [4.564, 9.36, 12.518], [4.029, 8.559, 9.934], [9.939, 10.154, 11.101], [5.153, 6.782, 8.016], [8.458, 3.424, 8.155], [2.185, 1.977, 12.866], [2.932, 2.97, 9.07], [3.274, 0.462, 10.893], [5.375, 6.476, 6.418], [8.036, 8.826, 14.196], [8.534, 5.994, 7.915], [2.196, 8.569, 11.696], [9.028, 3.075, 6.657], [7.343, 0.562, 12.798], [9.712, 4.839, 10.121], [8.937, 9.77, 6.17], [0.542, 6.542, 11.606], [9.098, 7.178, 5.543], [3.725, 9.862, 5.564], [1.899, 6.135, 7.063], [8.58, 10.317, 10.269], [8.52, 4.809, 9.026], [5.522, 5.936, 13.498], [2.922, 4.879, 6.824], [5.168, 9.394, 6.188], [10.449, 7.977, 7.534], [8.482, 10.322, 13.704], [0.84, 8.941, 5.301], [6.48, 7.763, 9.904], [9.349, 2.679, 17.06], [9.72, 10.022, 12.681], [1.853, 1.633, 11.397], [6.382, 10.398, 5.755], [2.355, 1.893, 8.016], [1.127, 7.769, 10.778], [4.381, 2.386, 9.545], [6.942, 1.997, 12.133], [8.192, 1.866, 5.96], [4.767, 1.283, 10.62], [2.261, 3.598, 6.032], [1.727, 7.2, 9.393], [8.988, 4.465, 5.806], [9.665, 5.705, 11.515], [6.894, 6.436, 10.774], [4.161, 2.805, 24.441], [1.905, 2.588, 18.859], [2.872, 4.558, 24.811], [2.977, 6.096, 20.71], [1.496, 4.556, 23.341], [0.374, 9.807, 23.045], [8.153, 6.3, 22.851], [8.148, 9.802, 22.85], [9.919, 6.428, 19.057], [4.158, 9.805, 24.442], [7.109, 4.58, 21.257], [5.627, 6.306, 23.044], [5.312, 8.055, 24.862], [6.17, 2.844, 15.988], [2.9, 9.805, 22.859], [2.804, 4.454, 17.902], [7.582, 4.679, 17.116], [2.436, 1.091, 17.682], [1.615, 4.557, 21.303], [8.118, 8.054, 24.803], [2.228, 6.434, 18.91], [9.08, 4.144, 19.745], [1.495, 8.058, 23.343], [5.057, 7.354, 14.188], [2.867, 1.055, 24.813], [2.815, 10.01, 20.692], [3.609, 4.314, 19.799], [4.164, 6.305, 24.439], [6.744, 1.061, 21.179], [6.747, 4.556, 23.336], [4.392, 0.697, 17.757], [10.558, 8.057, 24.866], [5.314, 4.555, 24.864], [2.87, 8.058, 24.815], [3.024, 2.787, 16.563], [4.732, 6.844, 20.54], [9.406, 9.805, 24.434], [2.904, 6.309, 22.858], [0.376, 2.807, 23.045], [5.622, 9.807, 23.046], [9.671, 5.052, 15.564], [9.408, 2.806, 24.435], [5.533, 0.692, 19.361], [9.608, 4.703, 17.884], [5.31, 1.056, 24.866], [2.545, 2.8, 20.754], [8.117, 1.058, 24.799], [10.557, 1.056, 24.863], [6.041, 7.938, 19.642], [4.045, 0.638, 14.458], [8.12, 4.558, 24.812], [7.252, 8.001, 21.197], [6.74, 1.057, 23.334], [8.15, 2.814, 22.851], [8.439, 10.009, 20.688], [0.379, 6.308, 23.05], [10.561, 4.554, 24.865], [1.589, 1.042, 21.27], [1.493, 1.056, 23.341], [9.408, 6.304, 24.437], [0.946, 0.855, 16.285], [7.02, 6.019, 14.252], [6.742, 8.057, 23.333], [1.914, 8.07, 20.963], [0.818, 7.99, 19.089], [3.982, 1.344, 20.494], [0.983, 6.833, 14.444], [2.902, 2.803, 22.859], [8.344, 6.056, 20.569], [5.624, 2.807, 23.046], [7.921, 2.736, 20.668], [9.236, 1.282, 20.486], [5.792, 9.433, 15.241], [6.582, 2.57, 18.919], [9.869, 8.799, 20.203], [0.557, 0.83, 10.894], [2.972, 8.815, 15.17], [9.736, 1.082, 16.508], [7.044, 9.777, 19.198], [0.303, 5.236, 14.306], [2.933, 6.179, 16.316], [7.062, 7.577, 16.504], [2.029, 7.439, 15.781], [4.921, 4.624, 17.543], [1.963, 9.963, 18.835], [9.276, 10.493, 17.584], [7.761, 3.983, 14.893], [6.778, 7.835, 14.975], [1.514, 4.151, 14.418], [1.015, 7.982, 16.983], [4.598, 9.431, 19.952], [0.935, 4.63, 17.405], [3.479, 2.906, 14.472], [4.726, 4.61, 13.839], [4.362, 9.547, 14.351], [7.176, 6.412, 19.117], [6.257, 3.644, 17.486], [8.89, 0.838, 14.878]]}, "run_times": ["melt and quench of 2 cells with the learned potential PET-MAD, 64 runs (170 atoms): 2,615 to 6,395 s each on 4 vCPUs (AMD EPYC, Intel Xeon).", "r²SCAN relaxation, 128 runs (170 atoms): 99 to 728 s each on 16 vCPUs (AMD EPYC, Intel Xeon).", "HSE06 single point, 4 runs (170 atoms): 606 to 1,028 s each on 16 vCPUs (AMD EPYC, Intel Xeon)."]}